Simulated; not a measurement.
{"formula": "BaO2", "space_group": "I4/mmm", "property": "electronic permittivity and Born charges", "method": {"name": "HSE06 perturbation theory, with the ions held, on the structure from r²SCAN", "program": "dft", "known_error": "In our tests of HSE06 on 19 crystals without moments, the electronic permittivity was typically 2% from the measured one, and at worst 35% too low."}, "notes": ["The indices and the reflectance, at normal incidence, hold well below the gap and above the vibrations, and the polarisability is by Clausius and Mossotti's relation. A single permittivity is a mean over directions, and the single index and the reflectance follow from the mean electronic permittivity. The principal indices are listed lowest first, and the birefringence is their spread.", "Tensors have x along a and y in the plane of a and b, and a Born tensor is that of the atom at its site's listed position, with a row for each direction of the field.", "The structure's stability wasn't tested in HSE06.", "The remaining notes are on the crystal's structure and ground state.", "The gap in r²SCAN is typically 20 to 30% too narrow, by our tests."], "caution": "The crystal's structure or ground state is in some doubt; see the notes after the results.", "structure": {"cell": {"a": 3.81, "c": 6.858}, "sites": [["Ba", "2a", 0, 0, 0], ["O", "4e", 0, 0, 0.3921]], "relaxed_in": "r²SCAN", "starting_structure": "a measured one from the Crystallography Open Database"}, "values": {"electronic_permittivity": 3.21, "refractive_index": 1.79, "principal_refractive_indices": [1.765, 1.765, 1.846], "birefringence": 0.081, "reflectance_below_the_gap": 0.081, "electronic_polarisability_Å3_per_formula_unit": 5.05, "electronic_permittivity_tensor": [[3.12, 0, 0], [0, 3.12, 0], [0, 0, 3.41]], "born_charges_e": [{"site": "Ba", "mean": 2.84, "tensor": [[2.88, 0, 0], [0, 2.88, 0], [0, 0, 2.75]]}, {"site": "O", "mean": -1.42, "tensor": [[-1.44, 0, 0], [0, -1.44, 0], [0, 0, -1.37]]}]}, "measured": ["Measured: refractive index 1.85 (at 589 nm, greatest principal value).", "Measured: refractive index 1.775 (at 589 nm, middle principal value)."], "ground_state": {"method": "r²SCAN", "program": "dft", "energy_above_hull_meV_per_atom": 0, "magnetic_order": "none"}, "notes_on_the_results": {"notes": ["The remaining notes are on the crystal's structure and ground state.", "Learned potentials relaxed some other structures of this formula and put them higher, and DFT didn't calculate them, so one may still be lower."]}, "run_times": {"this_property": ["HSE06 single point (3 atoms, 5×5×5 k-mesh): 13 s on 16 vCPUs (Intel Xeon).", "HSE06 DFPT permittivity and Born charges with their ground state (3 atoms, 5×5×5 k-mesh, 6×6×6 k-mesh for the field's response in a reduced basis, 4×4×4 k-mesh for the exact exchange in that response): 84 s on 16 vCPUs (AMD EPYC).", "Together these used 26 vCPU-minutes."]}}